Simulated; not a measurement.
{"formula": "Cs4Th2(P2S6)3", "space_group": "P-1", "property": "band gap under pressure", "method": {"name": "r²SCAN+rVV10, from cells of slightly less and more volume with the shape and atoms relaxed, at 0 K", "program": "dft", "known_error": "In our tests of r²SCAN on nine mostly stiff crystals without moments, the gap's dE/d ln V was on average 1.0 eV from the measured one and its dE/dP 7 meV per GPa, though a soft crystal's error per GPa can be many times that."}, "notes": ["The slopes leave out spin–orbit coupling, which can change them.", "The remaining notes are on the crystal's structure and ground state.", "The gap in r²SCAN+rVV10 is typically 20 to 30% too narrow, by our tests."], "caution": "Some of these results are doubtful; see the notes after them.", "structure": {"cell": {"a": 12.304, "b": 12.456, "c": 12.501, "alpha": 114.53, "beta": 102.61, "gamma": 100.06}, "sites": [["Cs", "2i", 0.0994, 0.0662, 0.2596], ["Cs", "2i", 0.1247, 0.3523, 0.8961], ["Cs", "2i", 0.1681, 0.7294, 0.5538], ["Cs", "2i", 0.3515, 0.4269, 0.271], ["Th", "2i", 0.3528, 0.8205, 0.0027], ["Th", "2i", 0.3883, 0.2145, 0.6778], ["P", "2i", 0.2158, 0.0473, 0.9894], ["P", "2i", 0.2223, 0.3681, 0.5509], ["P", "2i", 0.2334, 0.6974, 0.1858], ["P", "2i", 0.2993, 0.5304, 0.7433], ["P", "2i", 0.3164, 0.0844, 0.8739], ["P", "2i", 0.3551, 0.8622, 0.3586], ["S", "2i", 0.1121, 0.1529, 0.0235], ["S", "2i", 0.1193, 0.4004, 0.4303], ["S", "2i", 0.1319, 0.5822, 0.2198], ["S", "2i", 0.1454, 0.8615, 0.8751], ["S", "2i", 0.1495, 0.2312, 0.5871], ["S", "2i", 0.155, 0.7725, 0.0863], ["S", "2i", 0.1718, 0.5811, 0.8108], ["S", "2i", 0.2027, 0.0549, 0.7136], ["S", "2i", 0.2637, 0.9674, 0.4465], ["S", "2i", 0.3377, 0.0718, 0.1414], ["S", "2i", 0.3548, 0.6321, 0.1089], ["S", "2i", 0.368, 0.3284, 0.5129], ["S", "2i", 0.3975, 0.4594, 0.8376], ["S", "2i", 0.3995, 0.6818, 0.7518], ["S", "2i", 0.4177, 0.97, 0.8629], ["S", "2i", 0.4266, 0.2586, 0.9503], ["S", "2i", 0.4442, 0.7863, 0.4492], ["S", "2i", 0.4647, 0.9395, 0.2892]], "relaxed_in": "r²SCAN+rVV10", "starting_structure": "a calculated one from the Materials Project"}, "values": {"gap_slope_with_pressure_meV_per_GPa": 25.1, "gap_slope_with_log_volume_eV": -0.48, "least_direct_gap_slope_with_log_volume_eV": -0.19, "hydrostatic_bulk_modulus_GPa": 19.0}, "ground_state": {"method": "r²SCAN+rVV10", "program": "dft", "energy_above_hull_meV_per_atom": 0, "band_gap_eV": 2.72, "band_gap_with_spin_orbit_eV": 2.73, "magnetic_order": "none"}, "notes_on_the_results": {"notes": ["With 2% less and more volume (steps of 0.02 in ln V), and the shape and atoms relaxed, the pressure changes by +0.41 and −0.35 GPa, which is a bulk modulus of 19.0 GPa. Each 1% of volume changes a by 0.33%, b by 0.21% and c by 0.37%, and the angles too.", "The r²SCAN+rVV10 gap changes by +9 meV when squeezed and by −10 meV when stretched, so dE/d ln V is −0.48 eV and dE/dP is 25.1 meV per GPa.", "The least direct gap changes by +4 meV when squeezed and by −3 meV when stretched, so its dE/d ln V is −0.19 eV and its dE/dP is 9.9 meV per GPa.", "A slope of under 1 eV in the volume is within the method's error, so even its sign is unsure."]}, "run_times": {"this_property": ["r²SCAN+rVV10 relaxation in a fixed cell, 11 runs (60 atoms, 3×3×3 k-mesh): from 40 s (3 steps) to 4.1 min (6 steps) on 16 vCPUs, summing to 32 min.", "r²SCAN+rVV10 single point with band energies, 3 runs (60 atoms, 8 k-points, bands at 42 k-points): 86 s to 2.1 min each on 16 vCPUs (Intel Xeon), summing to 5.2 min.", "Together these used 9.8 vCPU-hours."]}}